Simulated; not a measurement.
{"material": "anatase TiO₂ with 2 B for Ti and 1 O vacancy in 12 formula units, in the lowest arrangement found, stress-free", "wanted": "its permittivity, soft modes and gap, as a capacitor's dielectric", "series": ["anatase TiO₂ with 2 M for Ti and 1 O vacancy in 12 formula units, in the lowest arrangement found, stress-free: M changes", "anatase TiO₂ with n times 2 B for Ti and 1 O vacancy, in the lowest arrangement found, stress-free: the share changes"], "method": "Plane-wave PAW DFT in VASP 6.6.1 (a patched build, r10), at 0 K and without spin, in a neutral periodic cell, Ti₁₀B₂O₂₃. It has a cutoff of 600 eV, mostly the GW potentials, a correction for Pulay stress, and 16 k-points, moved a quarter of a step off Γ. The learned potential PET-MAD relaxed all 76 distinct arrangements of the added and missing atoms. It then searched for distortions from 222 shaken starts, and PBEsol relaxed its lowest 4 minima and went on from the lowest. The arrangements had two searches, of which the second and longer favoured symmetric ones, and replaced the first only if PBEsol put it 3 meV per formula unit lower. Each functional relaxed the atoms and the lattice itself, and went on downhill wherever a vibration at Γ was unstable, alone or with a strain, whose stiffness was taken from the learned potential. So only distortions with this cell's period were tried. Force constants are by central differences: along all 102 directions in PBEsol, and along the soft and polar ones (19 in r²SCAN+rVV10 and 26 in the LDA) in the others, with PBEsol's between the rest. Optical permittivities and Born charges are by perturbation theory, which VASP doesn't have for meta-GGAs. So each permittivity that is labelled r²SCAN+rVV10 has that functional's structure and forces, but PBEsol's optical part and Born charges on that structure. For fields of 1 MV/cm, the atoms are relaxed at fixed strain under the field's forces on their zero-field Born charges, with the symmetry that the field leaves. Gaps are on a finer mesh through Γ. A hybrid's is for the r²SCAN+rVV10 structure, as PBEsol's gap there plus the hybrid's change from it on a coarse mesh. The dielectric-dependent hybrid is PBE0 with its share of exact exchange set to 1 over PBEsol's mean optical permittivity there.", "definitions": "Permittivities are relative and at fixed strain, for one domain with classical ions at 0 K, and have no part from moving walls, hopping defects or carriers. a, b and c are the conventional axes of the ideal anatase structure, as this cell deforms them. Where it shears them, values along a, b and c are along the three perpendicular directions that lie nearest to them. A mean is a third of the trace. A numerical range is for every force constant being 0.1 eV/Å² stiffer or softer, and a permittivity is given as over a value where a direction that carries a dipole is too flat to resolve. The permittivity between two fields is the change in electric displacement over the change in field, each applied to the relaxed cell. An axis's soft mode is the lowest transverse vibration that gives at least a tenth of the ions' permittivity along it, or else the one that gives most. Where several give about a tenth, a slight change in the forces can change which that is. A negative frequency is an imaginary one. A polar distortion is one that allows a polarisation which the ions on their ideal sites wouldn't, and may be only a dopant's off-centring. Shifts are from the nearest ideal sites, less the anions' mean shift. Their polarisation has no part from the electrons, and includes that of the atoms that move around a dopant or vacancy, which isn't ferroelectricity. Space groups hold within 0.012 Å, and coordinations are Hoppe's effective ones. A cell's framework is the bonds of the cations on Ti's sites, up to 1.3 times each one's mean length. The cell counts as its phase while it keeps most of the ideal framework's bonds, gains few others, and keeps roughly its shape, so it may be tilted, distorted, or rebuilt around a dopant.", "known_errors": ["Against measurements, where the first method is judged by marks that were set beforehand. In these checks alone, a cell with any polar distortion counts as having a 1/ε of 0, since none of the measured crystals is ferroelectric.", "1/ε of rutile, anatase, SnO₂ and GeO₂ at room temperature, in r²SCAN+rVV10, PBEsol and the LDA: 7 values are off by a mean 27%, 31% and 21%, or with signs −23%, −31% and −19% (mark 20%). That misses.", "1/ε of rutile, titanates and BaZrO₃ under 50 K, in r²SCAN+rVV10, PBEsol and the LDA: 6 values are off by a mean 32%, 49% and 31%, or with signs −27%, −49% and −2.7% (mark 20%). That misses.", "1/ε between undoped oxides or their axes, in r²SCAN+rVV10, PBEsol and the LDA: 20 changes are off by 23%, 24% and 26% of their mean size (mark 50%); the sign is right in 20, 20 and 20 of 20 (mark 80%). That passes. Scored again afterwards, with each polar cell's own permittivity: 20 changes are off by 24%, 26% and 26% of their mean size; the sign is right in 20, 19 and 20 of 20.", "1/ε with doping or alloying, in rutile, perovskites and MgO, where Al in rutile has only a sign, in r²SCAN+rVV10, PBEsol and the LDA: 7 changes are off by 132%, 122% and 136% of their mean size (mark 50%); the sign is right in 8, 5 and 7 of 10 (mark 80%). That misses. Scored again afterwards, with each polar cell's own permittivity: 7 changes are off by 62%, 72% and 63% of their mean size; the sign is right in 8, 6 and 7 of 10.", "SrTiO₃'s permittivity between ±1 MV/cm at room temperature, from a fit that is probably extrapolated, and which of two directions in rutile a field lowers more, in r²SCAN+rVV10, PBEsol and the LDA: 1 value is off by 39%, 54% and 17%, or with signs 39%, 54% and 17% (mark 30%); the sign is right in 1, 1 and 1 of 1 (mark 100%). That misses.", "Undoped oxides' soft modes at room temperature, in r²SCAN+rVV10, PBEsol and the LDA: 11 values are off by a mean 17%, 27% and 15%, or with signs −14%, −27% and −9% (mark 15%). That misses.", "Undoped oxides' lattice constants at room temperature, in r²SCAN+rVV10, PBEsol and the LDA: 12 values are off by a mean 0.2%, 0.3% and 1.2%, or with signs −0.2%, −0.3% and −1.2% (mark 0.5%). That passes.", "Undoped oxides' optical permittivity, which for the first method is PBEsol's on its structure, in r²SCAN+rVV10, PBEsol and the LDA: 7 values are off by a mean 15%, 16% and 15%, or with signs 15%, 16% and 15% (mark 10%). That misses.", "Undoped oxides' gaps, mostly optical ones, in HSE06, the dielectric-dependent hybrid, r²SCAN+rVV10, PBEsol and the LDA: 18 values are off by a mean 8%, 6%, 29%, 42% and 40%, or with signs −2.6%, 3.0%, −29%, −42% and −40% (mark 10%); 11 changes are off by 38%, 20%, 38%, 48% and 43% of their mean size (mark 50%); the sign is right in 10, 11, 10, 9 and 10 of 11 (mark 80%). That passes.", "A ferroelectric cell's permittivity is that of one frozen domain. So a dopant or strain that makes it more polar can lower it here, and yet raise it at room temperature, by bringing the Curie point nearer. No such permittivity has a check against measurements.", "A finer k-mesh moved a soft mode's force constant by up to 0.1 eV/Å² in rutile, anatase and SrTiO₃, which is about 3% of a permittivity of 100, and 30% of one of 1,000. Equivalent axes can differ by as much. Four cases were repeated whole on finer meshes, which moved their gaps by under 1%.", "In the first 63 repeats in Quantum ESPRESSO, with other potentials, PBEsol's 1/ε differed by a median 3%. Soft crystals differed more: KTaO₃'s permittivity was about 330 here and 2,500 there, and BaO's 109 and 75.", "A doped cell is one arrangement, and not an average over them. So the arrangement, and the cell's shape, can decide the sign of a change, and of a trend with the share.", "The learned potential slightly favours polar forms. Of the first 135 cells that were searched again from another seed, two ended lower, by 1 and 4 meV per formula unit. "], "doubts": ["Some of these results are doubtful; see the notes after them."], "static_permittivity_along_a_b_c": {"r²SCAN+rVV10": [34.1, 34.7, 20.4], "PBEsol": [36.4, 37.1, 21.7], "LDA": [32.0, 32.2, 20.1]}, "mean_static_permittivity": {"r²SCAN+rVV10": 29.7, "PBEsol": 31.7, "LDA": 28.1}, "principal_static_permittivities": {"r²SCAN+rVV10": [19.0, 34.0, 36.2], "PBEsol": [19.8, 36.2, 39.1], "LDA": [18.9, 31.8, 33.6]}, "optical_permittivity_along_a_b_c": {"PBEsol on the r²SCAN+rVV10 structure": [5.74, 5.66, 5.35], "PBEsol": [5.72, 5.63, 5.34], "LDA": [5.79, 5.7, 5.38]}, "along b (the most polarisable axis in PBEsol)": {"static_permittivity's_numerical_range": {"r²SCAN+rVV10": [34.1, 35.4], "PBEsol": [36.3, 37.9], "LDA": [31.7, 32.7]}, "permittivity_between_fields_of_±1_MV_per_cm": {"r²SCAN+rVV10": 34.6, "PBEsol": 36.8, "LDA": 32.1}, "energy_stored_in_each_field_J_per_cm3": {"r²SCAN+rVV10": [1.48, 1.48], "PBEsol": [1.58, 1.57], "LDA": [1.37, 1.38]}}, "soft_mode_along_a_b_c_per_cm": {"r²SCAN+rVV10": [281, 264, 321], "PBEsol": [271, 253, 309], "LDA": [282, 261, 348]}, "its_share_of_the_ions'_permittivity": {"r²SCAN+rVV10": [0.12, 0.12, 0.1], "PBEsol": [0.08, 0.1, 0.08], "LDA": [0.09, 0.09, 0.1]}, "the_cell's_lowest_and_highest_optical_vibration_per_cm": {"PBEsol": [89, 1352]}, "gap_eV": {"r²SCAN+rVV10": 2.83, "PBEsol": 2.43, "LDA": 2.41, "HSE06": 4.02, "dielectric-dependent hybrid": 4.1}, "dielectric-dependent_hybrid's_share_of_exact_exchange": 0.179, "space_group": {"r²SCAN+rVV10": "P1, whose arrangement is itself polar", "PBEsol": "P1, whose arrangement is itself polar", "LDA": "P1, whose arrangement is itself polar"}, "a_b_c_A": {"r²SCAN+rVV10": [3.779, 3.795, 9.544], "PBEsol": [3.782, 3.796, 9.564], "LDA": [3.746, 3.766, 9.471]}, "angles_deg": {"r²SCAN+rVV10": [88.5, 89.3, 90.6], "PBEsol": [88.6, 89.4, 90.6], "LDA": [88.4, 89.4, 90.7]}, "volume_per_formula_unit_A3": {"r²SCAN+rVV10": 34.2, "PBEsol": 34.31, "LDA": 33.39}, "what_explains_them_in_r²SCAN+rVV10": {"by_element": {"B": {"mean_bond_A": 1.374, "shortest_bond_A": 1.335, "coordination": 2.9, "largest_shift_A": 1.17, "mean_PBEsol_born_charge_along_a_b_c_e": [3.01, 2.79, 2.84]}, "Ti": {"mean_bond_A": 1.919, "shortest_bond_A": 1.738, "coordination": 5.4, "largest_shift_A": 0.31, "mean_PBEsol_born_charge_along_a_b_c_e": [6.01, 5.91, 5.32]}, "O": {"largest_shift_A": 1.06, "mean_PBEsol_born_charge_along_a_b_c_e": [-2.87, -2.81, -2.56]}}, "framework's_bonds": {"ideal": 69, "lost": 5, "new": 0}, "cations_on_the_sites_beside_each_anion_vacancy": ["B Ti Ti"], "valence_edge": {"over_the_mean_potential_at_the_oxygen_cores_eV": 122.43, "elements'_shares": {"O": 0.95, "Ti": 0.05}}, "conduction_edge": {"over_the_mean_potential_at_the_oxygen_cores_eV": 125.26, "elements'_shares": {"Ti": 0.93, "O": 0.06}}}, "changes": {"from": "anatase TiO₂, stress-free", "1000 over the mean static permittivity": {"r²SCAN+rVV10": 12.6, "PBEsol": 12.2, "LDA": 13.2, "methods_agree_on_the_sign": "yes"}, "the permittivity between fields of ±1 MV/cm along the most polarisable axis": {"r²SCAN+rVV10": -22.7, "PBEsol": -25.8, "LDA": -21.0, "methods_agree_on_the_sign": "yes"}, "the gap, in eV": {"r²SCAN+rVV10": 0.28, "PBEsol": 0.29, "LDA": 0.3, "HSE06": 0.33, "dielectric-dependent hybrid": 0.6, "methods_agree_on_the_sign": "yes"}}, "r²SCAN+rVV10_structure": {"cell_A": [[7.559, -0.041, 0.044], [1.887, 5.742, 4.856], [1.948, -5.64, 4.709]], "fractional_positions": {"B": "0.0566 0.3337 0.7761; 0.9229 0.2084 0.4123", "Ti": "0.0061 0.9962 0.0032; 0.0060 0.6822 0.2961; 0.5231 0.3228 0.6380; 0.3421 0.0854 0.4233; 0.4951 0.0106 0.9982; 0.4846 0.6805 0.3327; 0.3763 0.4112 0.0723; 0.3780 0.7394 0.7532; 0.8568 0.4163 0.1089; 0.8676 0.7399 0.7852", "O": "0.0910 0.1082 0.4221; 0.1025 0.4586 0.1212; 0.3966 0.5374 0.8692; 0.2230 0.2976 0.6433; 0.4903 0.2078 0.8608; 0.5565 0.1424 0.4592; 0.3835 0.2099 0.2007; 0.3792 0.8752 0.5438; 0.2733 0.6278 0.2732; 0.2713 0.9654 0.9533; 0.4649 0.5471 0.5369; 0.6043 0.4536 0.1207; 0.1025 0.7877 0.8139; 0.4749 0.8811 0.2084; 0.9299 0.5079 0.8528; 0.7815 0.3057 0.5674; 0.9899 0.2151 0.8837; 0.8982 0.2191 0.2339; 0.7646 0.6278 0.2867; 0.7702 0.9681 0.9527; 0.9363 0.7302 0.5466; 0.6023 0.7799 0.8089; 0.9691 0.8775 0.1991"}}, "notes_on_the_results": {"doubts": ["In PBEsol the cell is polar, so its permittivity may be a frozen ferroelectric's, and far from that at room temperature."]}, "run_times": ["a search with the learned potential PET-MAD (35 atoms): 231 s on 16 vCPUs (Intel Xeon).", "a search with the learned potential PET-MAD (35 atoms): 229 s on 32 vCPUs (Intel Xeon).", "PBEsol relaxation in VASP, 5 runs (35 atoms): 196 to 649 s each on 32 vCPUs (AMD EPYC, Intel Xeon).", "PBEsol forces on displaced atoms in VASP, 17 runs (35 atoms): 1,057 to 1,824 s each on 32 vCPUs (AMD EPYC, Intel Xeon).", "r²SCAN+rVV10 relaxation in VASP (35 atoms): 1,325 s on 32 vCPUs (AMD EPYC).", "PBEsol permittivity and Born charges by perturbation theory in VASP, 2 runs (35 atoms): 1,583 to 2,832 s each on 32 vCPUs (Intel Xeon).", "r²SCAN+rVV10 forces on displaced atoms in VASP, 10 runs (35 atoms): 893 to 1,440 s each on 32 vCPUs (AMD EPYC, Intel Xeon).", "r²SCAN+rVV10 relaxation under constant forces in VASP, 2 runs (35 atoms): 1,551 to 2,087 s each on 32 vCPUs (AMD EPYC, Intel Xeon).", "r²SCAN+rVV10 levels on a fine mesh in VASP (35 atoms): 717 s on 32 vCPUs (AMD EPYC).", "PBEsol relaxation under constant forces in VASP, 2 runs (35 atoms): 440 to 640 s each on 32 vCPUs (AMD EPYC).", "PBEsol levels on a fine mesh in VASP, 2 runs (35 atoms): 368 to 448 s each on 32 vCPUs (AMD EPYC).", "LDA relaxation in VASP (35 atoms): 587 s on 32 vCPUs (AMD EPYC).", "LDA forces on displaced atoms in VASP, 8 runs (35 atoms): 362 to 1,831 s each on 32 vCPUs (AMD EPYC).", "LDA permittivity and Born charges by perturbation theory in VASP (35 atoms): 1,294 s on 32 vCPUs (AMD EPYC).", "LDA relaxation under constant forces in VASP, 2 runs (35 atoms): 411 to 581 s each on 32 vCPUs (AMD EPYC).", "LDA levels on a fine mesh in VASP (35 atoms): 436 s on 32 vCPUs (AMD EPYC).", "HSE06 single point in VASP (35 atoms): 498 s on 32 vCPUs (Intel Xeon).", "dielectric-dependent hybrid single point in VASP (35 atoms): 570 s on 32 vCPUs (AMD EPYC)."]}